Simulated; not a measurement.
{"formula": "BiTeI", "space_group": "P2_1/m", "property": "point defect", "of": {"defect": "Te on Bi's site"}, "method": {"name": "HSE06 supercell at one k-point, with the atoms held where r²SCAN+rVV10 left them after a search in PBEsol, and corrected for its size", "program": "VASP 6.6.1, with our DFT code for the band gap and the permittivities, and pydefect 0.10.1 for the correction"}, "notes": ["Charges from +1 to −3 were calculated, in a supercell of 48 atoms whose images lie 13.5 Å apart. There, at one mean-value k-point, away from Γ, VASP relaxed 20 defect structures with PBEsol, and then, with r²SCAN+rVV10, the best at each charge that the defect held. A relaxation stops, often at its first step in the second functional, once it is predicted to gain under 4 meV more in the first or 8 meV in the second, and that gain is counted. One that runs out of steps may have up to 50 meV left. The size correction (after Kumagai and Oba) uses a static permittivity of 8 to 36 by axis.", "Only the nearest neighbours are listed, so longer bonds may be left out.", "The remaining notes are on the crystal's structure and ground state.", "Without spin–orbit coupling, the gap in r²SCAN+rVV10 of a compound of Pb, Bi or Po can be far wider than the real one, as it is in PbTe and Bi₂Te₃.", "With spin–orbit coupling a gap in r²SCAN+rVV10 is usually too narrow, so it needn't be nearer the real one than the gap without."], "caution": "Some of these results are doubtful; see the notes after them.", "structure": {"cell": {"a": 6.97, "b": 4.36, "c": 7.677, "beta": 90.81}, "sites": [["Bi", "2e", 0.0129, 0.25, 0.2288], ["Te", "2e", 0.7359, 0.25, 0.9208], ["I", "2e", 0.273, 0.25, 0.5887]], "relaxed_in": "r²SCAN+rVV10", "starting_structure": "a calculated one from the Alexandria database"}, "values": {"host_band_gap_eV": 1.73, "stable_charges": [1, -1, -3], "further_charges_may_be_stable": true, "transition_levels": [{"charges": "+1/-1", "above_valence_band_eV": 1.12, "below_conduction_band_eV": 0.61}, {"charges": "-1/-3", "above_valence_band_eV": 1.56, "below_conduction_band_eV": 0.17}]}, "ground_state": {"method": "r²SCAN+rVV10", "program": "our DFT code", "energy_above_hull_meV_per_atom": 10, "magnetic_order": "none"}, "notes_on_the_results": {"notes": ["VASP then ran HSE06 on six of the defect's structures and on the perfect cell, with the atoms held. Those are the states that were stable in r²SCAN or might become so, and the hybrid hasn't tested any other charge. The valence-band top is the perfect cell's highest level, moved by r²SCAN's step from its k-point to the true top, and the gap of 1.7 eV is HSE06's by our DFT code. These values leave out spin–orbit coupling, which narrows the ground state's gap by 1.02 eV.", "As the Fermi level rises through the gap, the defect's charge goes from +1 to −1, then −3. (+1/−1) lies 1.12 eV above the valence-band top and 0.61 eV below the conduction-band bottom. It takes more than one electron at once, but there the charge 0 lies 0.03 eV higher, so near that a negative U isn't shown. (−1/−3) lies 1.56 eV above the valence-band top and 0.17 eV below the conduction-band bottom. It takes more than one electron at once, but there the charge −2 lies 0.10 eV higher, so near that a negative U isn't shown.", "Counting from the valence-band top, the study from r²SCAN+rVV10's energies, in the same gap, has (+1/0) at 1.00 eV; (0/−1) unsettled at 1.28 eV; (−1/−3) at 1.53 eV. That study's energy at a charge of 0 isn't plain r²SCAN's, whose self-interaction tends to spread a carrier. The trapped electron's energy is taken from its orbital, as calculated in the same structure without that carrier. Not all of that study's levels are settled.", "At a charge of +1, it has 3 Te at 2.89 Å and 3 I at 3.25 Å, where Bi had 3 Te at 3.03 Å and 3 I at 3.28 Å. At a charge of −1, it has 2 Te at 2.80 Å and 2 I at 3.38 Å, where Bi had 3 Te at 3.03 Å and 3 I at 3.28 Å (of which 1 Te is now 3.67 Å away and 1 I is now 3.67 Å away), and lies 0.4 Å off the site. At a charge of −3, it has 1 Te at 2.72 Å and 1 Bi at 2.89 Å, where Bi had 3 Te at 3.03 Å and 3 I at 3.28 Å (of which 2 Te are now 3.67 to 3.80 Å away and 3 I are now 3.53 to 4.13 Å away), and lies 1.3 Å off the site, and one Te atom has moved 0.8 Å away from the defect's site.", "With self-interaction taken out, the study in r²SCAN traps an electron 0.73 eV from the conduction-band bottom, at a charge of 0. Methods can differ by half an eV or more on such a carrier, even on one structure.", "That near the conduction-band bottom, and at so high a charge, (−1/−3) may not lie in the gap at all, given the error of the correction for the cell's size.", "The remaining notes are on the crystal's structure and ground state.", "The crystal lies 10 meV per atom above another structure of this formula, one from the Materials Project in space group P3m1."], "on_the_method": {"known_error": "This sort of defect wasn't checked systematically, but donors' levels deeper than 0.1 eV were 0.3 eV from measured ones on average, and anion vacancies' 0.5 eV."}}, "run_times": {"this_property": ["Our DFT code, r²SCAN single point, 2 runs (6 atoms): 10 s (48 k-points) and 14 s (168 k-points) on 4 vCPUs (Intel Xeon).", "Our DFT code, r²SCAN single point with band energies, 4 runs (6 atoms): from 11 s (105 k-points, bands at 4 k-points) to 26 s (48 k-points, bands at 95 k-points) on 4 vCPUs (Intel Xeon), summing to 65 s.", "Our DFT code, HSE06 single point with band energies (6 atoms, 48 k-points, bands at 5 k-points): 60 s on 16 vCPUs (AMD EPYC).", "Our DFT code, r²SCAN DFPT Γ-point phonons, permittivity and Born charges with their ground state (6 atoms, 72 k-points, 270-point k-mesh for the density and further k-points of its own for the field's response): 55 s on 16 vCPUs (AMD EPYC).", "pydefect, finite-size charge corrections, 32 runs: 2 to 5 s each on 4 vCPUs, summing to 1.8 min.", "Its runs, timed or not, include those on the perfect crystal, and the semilocal search for the defect's structures."]}}